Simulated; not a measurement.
{"formula": "Ca8N", "space_group": "Fm-3m", "property": "optical response and colour of a metal", "method": {"name": "r²SCAN", "program": "dft", "known_error": "In our tests on 21 metals, its reflectance near 633 nm missed the measured one by 4 percentage points in the median, but by 19 to 28 in copper, TiN and AuAl₂, and in an earlier test by 38 in VN."}, "notes": ["The spectrum is that of independent particles, without local fields or spin–orbit coupling. The free electrons' damping isn't calculated, but taken as 0.1 eV. The transitions between bands are smeared by 0.1 eV, and their lifetimes, which would smooth peaks and dips, are left out.", "A reflectance is a flat surface's at normal incidence, and the colour is that of its mirror reflection in daylight. They and ε are means over polarisations. The film is free-standing and has that mean ε, and the sunlight is AM1.5G. The sphere is far smaller than the wavelength, and a value for a range is a mean over photon energy.", "These are the figures of the magnetic order that is given, and can change much with that order. The plasma energy and colour can be far off if the moments are false.", "The lowest plasmon is taken as the first energy at which ε₁ rises through zero with an ε₂ under 2, or under 5 if that zero is sharp. The strongest peak of energy loss can lie far higher. Over 8 eV ε₁ often grazes zero, so the plasmon can be many eV wide, and another zero could have counted. Its energy hasn't been tested against measurement."], "caution": "The crystal's structure or ground state is in some doubt; see the notes after the results.", "values": {"unscreened_plasma_energy_of_free_electrons_eV": 2.66, "lowest_plasmon_eV": 8.87, "interband_onset_eV": null, "reflectance_percent": {"450 nm": 41, "550 nm": 59, "633 nm": 67, "650 nm": 67}, "permittivity_at_633_nm": {"ε1": -6.4, "ε2": 4.8}, "interband_ε2": {"0.5 eV": 76, "0.75 eV": 46, "1 eV": 15, "1.25 eV": 8.8, "1.5 eV": 8.2, "2 eV": 4.3, "3 eV": 2.5, "5 eV": 2.3}, "plasmonic_quality_−ε1/ε2_at_633_nm": 1.3, "colour_CIELAB": {"L*": 82, "a*": -1, "b*": 18, "C*": 18}, "sunlight_absorbed_by_an_opaque_piece_percent": 37, "daylight_through_a_10_nm_film_percent": 66, "absorption_of_a_small_sphere_in_water_um2_per_um3": {"400 to 700 nm": 62, "700 to 1350 nm": 11}, "mean_interband_ε2_from_800_to_2500_nm": 28}, "structure": {"cell": {"a": 10.872}, "sites": [["Ca", "8c", 0.25, 0.25, 0.25], ["Ca", "24e", 0.2289, 0, 0], ["N", "4a", 0, 0, 0]], "relaxed_in": "r²SCAN", "starting_structure": "a calculated one, made by putting other elements into a structure from the Materials Project or the Crystallography Open Database and relaxing it with the learned potential PET-OMat"}, "ground_state": {"method": "r²SCAN", "program": "dft", "energy_above_hull_meV_per_atom": 51, "magnetic_order": "ferromagnetic"}, "notes_on_the_results": {"notes": ["The mean ε₁ first rises through zero at 3.84 eV, but with an ε₂ of 2.2 that is too damped to count as a plasmon. With such a loss a zero counts only if its width is under a fifth of its energy, and this one's width is 2.40 eV. The lowest zero that is sharp, or has little loss, is the plasmon at 8.87 eV.", "Up to 8 eV, the mean ε₂ of the transitions between bands has a local peak of 3.7 at 5.6 eV. It is already over 1 at 0.3 eV, the lowest energy that is looked at, so no onset is given. A clear window, in which it stays under 1 just above the plasmon, is looked for only where the plasmon lies under 5 eV.", "Between 0.5 and 5 eV, a small sphere of it in water absorbs with its most prominent peak at 2.58 eV, where its cross-section for each volume is 91 μm² per μm³ and ε is −2.4 + 2.6i. The sphere's plasmon needs ε₁ near −3.5 and a small ε₂.", "The remaining notes are on the crystal's structure and ground state.", "The crystal's relaxation moved far from the starting structure.", "The crystal's relaxation began in space group I4/mmm with 9 atoms in the primitive cell, and ended within 0.03 Å of the higher symmetry of space group Fm-3m.", "DFT often gives a metal weak moments that the real one lacks, so this one's may not be real."]}, "run_times": {"this_property": ["r²SCAN single point with independent-particle optics (9 atoms, 7×7×7 k-mesh, 171 bands, k·p interpolation between the k-points, spin-polarised): 79 s on 16 vCPUs (AMD EPYC)."]}}